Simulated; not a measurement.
{"formula": "V6RuRh", "space_group": "Cmmm", "property": "Mössbauer parameters", "of": {"nucleus": "99Ru"}, "method": {"name": "r²SCAN", "program": "dft", "known_error": "In our tests its isomer shifts missed 11 measured ones by 0.06 mm/s on average, of a range of 1.9."}, "notes": ["The parameters are for atoms at rest. Velocities are for the γ ray of 89.4 keV. The coupling is eQVzz, for the excited level's tabulated quadrupole moment Q of +231 mb (Stone, IAEA, INDC(NDS)-0833, 2021).", "The isomer shift is against Ru metal, from the density at the nucleus by a straight line that is fitted to the measured shifts of 11 sites. Four of those are complex ions, which we calculated in salts of our own choice. We haven't compared this nucleus's calculated couplings with measured ones."], "structure": {"cell": {"a": 5.931, "b": 8.446, "c": 4.212}, "sites": [["V", "4e", 0.25, 0.25, 0], ["V", "4h", 0.2445, 0, 0.5], ["V", "4j", 0, 0.2509, 0.5], ["Ru", "2a", 0, 0, 0], ["Rh", "2b", 0.5, 0, 0]], "relaxed_in": "r²SCAN", "starting_structure": "a calculated one from the Alexandria database"}, "values": {"sites": {"Ru": {"isomer_shift_mm_per_s": 0.25, "quadrupole_coupling_mm_per_s": 0.79, "Vzz_1e21_V_per_m2": 10.2, "asymmetry": 0.04, "Vzz_axis": "along a"}}}, "ground_state": {"method": "r²SCAN", "program": "dft", "energy_above_hull_meV_per_atom": 38, "magnetic_order": "none"}, "notes_on_the_results": {"notes": ["By Löwdin's projections, Ru's d orbitals hold 7.35 electrons, and dxy + dx²−y² − (dxz + dyz)/2 − dz² is +0.05, with z along the axis of Vzz. These counts move charge from anions to cations, so they compare only between sites with like neighbours, and to about 0.03 electron. A positive imbalance makes Vzz more positive, but uneven p orbitals, which aren't counted, often outweigh it."]}, "run_times": {"this_property": ["r²SCAN single point with electric field gradients, 2 runs (8 atoms): 20 s (1,728 k-points) and 68 s (3,920 k-points) on 16 vCPUs (Intel Xeon).", "r²SCAN single point (8 atoms, 900 k-points): 42 s on 4 vCPUs (Intel Xeon).", "Together these used 26 vCPU-minutes."]}}